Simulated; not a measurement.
{"material": "amorphous SiO₂/largely crystalline HfO₂ with an oxide layer of 75% Sr and 25% Ti", "family": "dipole layers between amorphous silica and largely crystalline hafnia", "design": {"dopant": "Ti", "codopant": "Sr", "share": 75}, "added_cations_1e14_per_cm2": {"Sr": 5.44, "Ti": 1.81}, "method": "Learned potentials made this structure. NEP89 quenched the two films, and PET-MAD relaxed them, and then, with every mass set to 25 u, melted the middle of the stack at 5000 K, held it at 3200 K for 4.5 ps, cooled it to 1400 K in 9 ps and then to 100 K, and relaxed it. r²SCAN at 500 eV (PAW, Γ point, dipole correction) then relaxed it for up to 12 steps, towards 0.12 eV/Å. Atoms tagged 0 stayed where the potentials put them, and those tagged 2 moved as one body. The undoped stacks' and crystalline oxides' values were calculated beforehand in the DFT code, with the same PAW files. A threshold shift is the vacuum step of a blank, which is the same stack with a layer of HfO₂, less this stack's.", "check_against_measurements": "This method missed its check: for six elements, differences between mean shifts were 0.32 V off, where 0.25 was allowed and predicting no change gives 0.44. That supports a large change's direction, and not its size. The other quantities are unchecked. Measured with Sr alone, in other stacks: the most negative of five caps of unknown dose (Kirsch et al., Applied Physics Letters, 2008), whose shifts were 0.25 to 0.6 V in size (Sivasubramani et al., VLSI Symposium 2007). Measured with Ti alone, in other stacks: about +0.25 V for 1 nm of its oxide (Maeng et al., Applied Physics Letters 96, 082905, 2010).", "limits": "There is no silicon channel, gate metal or fixed charge, and the layer was put at the interface by hand. The potentials have no explicit long-range electrostatics. PET-MAD's energies favour large dipoles more than r²SCAN's do, so it probably exaggerates differences between layers. The slab's free faces can set its gap. The melt's height is fixed by an assumed volume for each oxide, which the added thickness mostly repeats.", "note": "This is one small glass. Its step scatters from glass to glass by 0.6 to 1.2 V, depending on the layer, so only the mean of many is a prediction. A state's shares are as the DFT code divides it among the atoms, and another division would give other shares.", "zero_of_the_shifts": "The blank only adds HfO₂ to HfO₂, which should shift nothing, yet its vacuum step lies 0.26 ± 0.05 V from that of the stack with no layer, for an unknown cause. So the zero of these shifts is unsure by about that much, and those from the blank were mostly more negative than the measured ones.", "threshold_shift_of_all_cells_V": {"mean": -0.927, "standard_error": 0.08, "cells": 128, "mean_from_the_stack_with_no_layer": -0.662}, "r2SCAN": {"vacuum_step_hafnia_less_silica_eV": -0.299, "slab_gap_eV": 3.394, "highest_filled_state_shares": {"O": 0.94, "Si": 0.0, "Hf": 0.04, "Sr": 0.02, "Ti": 0.0}, "lowest_empty_state_shares": {"O": 0.22, "Si": 0.01, "Hf": 0.02, "Sr": 0.01, "Ti": 0.74}, "threshold_shift_V": -1.201, "largest_force_left_eV_per_angstrom": 0.155, "dopants": {"Sr": {"effective_coordination_number": 5.6, "oxygen_bond_angstrom": 2.536, "share_of_its_oxygens_on_Si": 0.59, "share_of_its_oxygens_on_Hf": 0.48}, "Ti": {"effective_coordination_number": 4.0, "oxygen_bond_angstrom": 1.857, "share_of_its_oxygens_on_Si": 0.67, "share_of_its_oxygens_on_Hf": 0.33}}, "Si_O_Si_bridges": 41, "oxygens_on_one_Si": 14, "O_O_bonds": 0}, "structure_from_the_learned_potentials": {"cell_angstrom": [10.5, 10.5, 29.0], "elements": "O Si O O O O Si O O O Si O O O Si O O Si O Si O Si O O O Si O Si Si O Si Si O O O O Si O O O O O Si O O O O O Si Si Si Si O O O O O O O O Si O O Si Si Si O O Si O Si O O Hf O Hf Hf Hf Hf O Hf O Hf Hf O O Hf O Hf O Hf O Hf O O Hf O O O Hf O Hf O O O O O O O O O O Hf O O O O O O O O O O O Hf Hf Hf O Hf O O Hf O O O O Hf O Hf O Hf O O O Sr O O O O Ti O O Sr Ti O Sr O Sr Sr Sr O O", "tags": "010100001001101001000101011101000010001111011110110101011011111010010011112211221221121212112222111112212221122121222111122212211112121112222121111111111111111111", "positions_angstrom": [[2.121, 7.28, 5.274], [6.606, 8.782, 10.008], [10.264, 1.556, 8.009], [5.703, 5.13, 14.282], [2.691, 8.242, 7.763], [8.355, 8.876, 6.828], [4.831, 10.38, 6.157], [0.05, 10.174, 6.048], [5.482, 1.048, 11.371], [6.27, 8.581, 8.396], [0.687, 0.964, 6.785], [1.314, 7.341, 9.928], [1.592, 2.539, 9.823], [10.127, 7.461, 5.645], [3.242, 9.231, 13.834], [0.096, 8.623, 8.06], [5.405, 4.219, 6.423], [4.705, 5.357, 10.148], [1.073, 3.748, 7.613], [0.381, 2.865, 8.768], [3.674, 9.359, 5.579], [7.318, 5.505, 14.547], [3.021, 3.514, 5.75], [7.486, 10.096, 10.527], [0.8, 4.905, 5.29], [7.315, 6.079, 11.575], [4.039, 2.198, 14.367], [2.85, 3.027, 13.722], [0.868, 6.426, 5.857], [3.911, 3.941, 10.256], [1.425, 3.586, 6.038], [3.498, 0.993, 8.38], [4.831, 1.484, 5.683], [4.603, 10.494, 7.75], [5.125, 9.043, 10.632], [6.742, 6.724, 6.666], [9.913, 8.779, 6.598], [4.023, 2.496, 7.982], [3.388, 0.551, 9.943], [1.596, 4.912, 11.008], [7.322, 0.544, 13.112], [10.096, 3.102, 12.251], [6.857, 8.356, 6.91], [3.645, 6.494, 10.618], [1.627, 7.014, 12.518], [9.666, 3.482, 9.605], [7.598, 6.424, 13.163], [1.055, 6.288, 7.476], [2.073, 6.514, 11.097], [9.021, 3.415, 11.115], [1.317, 7.613, 8.366], [8.097, 0.204, 14.547], [0.813, 2.128, 5.635], [7.924, 9.172, 14.978], [2.126, 0.716, 7.527], [3.474, 10.006, 12.376], [2.612, 2.676, 12.139], [6.137, 9.443, 5.914], [7.872, 2.219, 11.093], [8.445, 4.957, 11.254], [4.37, 10.403, 11.085], [1.577, 2.308, 14.463], [5.889, 5.375, 11.252], [5.452, 5.758, 7.037], [7.092, 0.865, 11.54], [3.242, 7.932, 6.245], [4.287, 6.706, 6.43], [7.322, 7.452, 10.668], [4.372, 2.923, 6.439], [5.309, 5.519, 8.643], [2.439, 3.547, 10.779], [7.619, 1.156, 15.825], [4.308, 4.711, 20.002], [7.762, 5.972, 18.1], [2.531, 3.491, 21.705], [4.282, 4.905, 22.191], [4.204, 5.986, 18.267], [9.55, 3.358, 19.512], [4.281, 10.152, 22.205], [6.036, 6.017, 21.911], [6.023, 8.471, 19.609], [9.53, 3.487, 21.709], [0.781, 4.902, 22.191], [2.476, 8.468, 19.589], [2.555, 7.222, 17.945], [2.531, 0.765, 21.909], [9.502, 8.42, 19.554], [4.28, 8.778, 23.676], [0.669, 0.52, 18.351], [7.777, 3.529, 23.664], [4.394, 0.619, 18.471], [9.529, 4.602, 17.915], [9.532, 2.236, 23.293], [2.53, 8.739, 21.721], [4.278, 3.533, 23.662], [0.782, 10.15, 22.205], [7.441, 6.319, 15.944], [7.76, 7.328, 19.73], [9.496, 1.851, 18.001], [0.76, 6.025, 17.809], [6.009, 9.827, 18.013], [7.783, 4.903, 22.195], [0.781, 6.337, 23.722], [7.757, 9.911, 19.992], [4.282, 1.094, 23.721], [6.028, 3.492, 21.707], [6.029, 8.74, 21.721], [0.734, 4.609, 20.071], [6.006, 4.559, 17.937], [0.782, 1.092, 23.723], [0.784, 3.531, 23.662], [9.503, 9.817, 18.013], [2.532, 7.484, 23.3], [4.242, 7.389, 19.811], [7.787, 6.336, 23.725], [9.531, 0.76, 21.914], [6.033, 0.765, 21.911], [9.431, 7.183, 17.848], [7.791, 4.662, 19.917], [6.088, 1.848, 18.059], [0.696, 9.854, 20.067], [9.533, 6.015, 21.907], [9.529, 8.736, 21.72], [4.281, 6.338, 23.72], [6.063, 3.323, 19.545], [7.78, 10.15, 22.207], [6.032, 2.24, 23.292], [2.576, 10.062, 18.306], [2.501, 3.51, 19.631], [7.811, 2.142, 19.799], [4.147, 2.201, 19.661], [2.532, 2.241, 23.291], [3.585, 1.64, 16.894], [2.53, 6.017, 21.906], [2.823, 4.639, 13.904], [0.734, 7.356, 19.611], [7.788, 0.698, 18.341], [7.782, 1.091, 23.726], [9.533, 7.483, 23.3], [0.782, 8.778, 23.676], [6.033, 7.486, 23.302], [4.393, 9.896, 20.114], [7.777, 8.777, 23.678], [5.963, 7.135, 18.008], [5.886, 8.418, 15.878], [0.628, 6.249, 15.894], [4.156, 6.101, 16.15], [3.998, 7.767, 13.91], [3.975, 10.047, 15.081], [2.713, 0.952, 15.514], [2.476, 4.65, 18.001], [9.658, 0.514, 14.285], [0.241, 5.322, 13.52], [4.056, 5.964, 14.449], [1.106, 0.633, 16.401], [5.854, 2.895, 15.817], [1.706, 9.596, 14.145], [0.693, 0.836, 12.53], [10.302, 8.745, 15.624], [9.797, 2.583, 15.662], [8.226, 4.192, 14.611], [1.019, 2.161, 19.426]]}, "structure_after_r2SCAN": {"cell_angstrom": [10.5, 10.5, 29.0], "elements": "O Si O O O O Si O O O Si O O O Si O O Si O Si O Si O O O Si O Si Si O Si Si O O O O Si O O O O O Si O O O O O Si Si Si Si O O O O O O O O Si O O Si Si Si O O Si O Si O O Hf O Hf Hf Hf Hf O Hf O Hf Hf O O Hf O Hf O Hf O Hf O O Hf O O O Hf O Hf O O O O O O O O O O Hf O O O O O O O O O O O Hf Hf Hf O Hf O O Hf O O O O Hf O Hf O Hf O O O Sr O O O O Ti O O Sr Ti O Sr O Sr Sr Sr O O", "tags": "010100001001101001000101011101000010001111011110110101011011111010010011112211221221121212112222111112212221122121222111122212211112121112222121111111111111111111", "positions_angstrom": [[2.121, 7.28, 5.274], [6.557, 8.89, 9.984], [10.264, 1.556, 8.009], [5.352, 5.538, 13.899], [2.691, 8.242, 7.763], [8.355, 8.876, 6.828], [4.831, 10.38, 6.157], [0.05, 10.174, 6.048], [5.432, 1.286, 10.971], [6.27, 8.581, 8.396], [0.687, 0.964, 6.785], [1.356, 7.413, 9.954], [1.564, 2.552, 9.833], [10.127, 7.461, 5.645], [3.125, 9.565, 13.777], [0.096, 8.623, 8.06], [5.405, 4.219, 6.423], [4.733, 5.322, 10.125], [1.073, 3.748, 7.613], [0.381, 2.865, 8.768], [3.674, 9.359, 5.579], [6.972, 5.62, 14.29], [3.021, 3.514, 5.75], [7.449, 10.224, 10.406], [0.8, 4.905, 5.29], [7.312, 6.163, 11.44], [3.692, 2.332, 14.453], [2.576, 3.166, 13.709], [0.868, 6.426, 5.857], [3.901, 3.938, 10.247], [1.425, 3.586, 6.038], [3.498, 0.993, 8.38], [4.831, 1.484, 5.683], [4.603, 10.494, 7.75], [5.098, 9.18, 10.648], [6.742, 6.724, 6.666], [9.913, 8.779, 6.598], [4.023, 2.496, 7.982], [3.263, 0.538, 9.906], [1.605, 4.985, 10.885], [6.909, 0.663, 12.926], [10.01, 3.315, 12.225], [6.857, 8.356, 6.91], [3.725, 6.515, 10.541], [1.951, 6.958, 12.544], [9.661, 3.524, 9.543], [7.594, 6.484, 13.011], [1.055, 6.288, 7.476], [2.183, 6.534, 11.043], [8.988, 3.558, 11.033], [1.317, 7.613, 8.366], [7.827, 0.26, 14.25], [0.813, 2.128, 5.635], [7.722, 9.208, 14.606], [2.126, 0.716, 7.527], [3.575, 10.405, 12.421], [2.526, 2.746, 12.123], [6.137, 9.443, 5.914], [7.861, 2.352, 11.014], [8.493, 5.128, 11.043], [4.351, 10.575, 11.033], [1.237, 2.466, 14.333], [5.954, 5.335, 11.162], [5.452, 5.758, 7.037], [6.991, 1.028, 11.351], [3.242, 7.932, 6.245], [4.287, 6.706, 6.43], [7.277, 7.561, 10.609], [4.372, 2.923, 6.439], [5.309, 5.519, 8.643], [2.415, 3.587, 10.757], [7.354, 1.134, 15.587], [3.905, 4.802, 19.57], [7.393, 6.061, 17.785], [2.134, 3.622, 21.274], [3.884, 5.036, 21.76], [3.812, 6.097, 17.873], [9.166, 3.447, 19.11], [3.883, 10.283, 21.774], [5.638, 6.148, 21.48], [5.641, 8.578, 19.21], [9.132, 3.618, 21.278], [0.383, 5.033, 21.76], [2.084, 8.564, 19.189], [2.134, 7.3, 17.586], [2.133, 0.896, 21.478], [9.102, 8.545, 19.168], [3.882, 8.909, 23.246], [0.284, 0.651, 17.998], [7.38, 3.66, 23.233], [3.978, 0.713, 18.083], [9.116, 4.673, 17.506], [9.134, 2.367, 22.862], [2.133, 8.87, 21.29], [3.88, 3.664, 23.231], [0.385, 10.281, 21.774], [7.156, 6.404, 15.675], [7.372, 7.444, 19.381], [9.134, 1.958, 17.619], [0.38, 6.089, 17.56], [5.626, 9.925, 17.622], [7.386, 5.034, 21.764], [0.383, 6.468, 23.291], [7.369, 10.028, 19.572], [3.884, 1.225, 23.291], [5.631, 3.623, 21.276], [5.631, 8.871, 21.291], [0.364, 4.745, 19.582], [5.62, 4.649, 17.523], [0.384, 1.223, 23.292], [0.386, 3.662, 23.231], [9.125, 9.926, 17.622], [2.134, 7.614, 22.87], [3.853, 7.495, 19.408], [7.389, 6.467, 23.294], [9.133, 0.89, 21.483], [5.636, 0.896, 21.48], [9.06, 7.272, 17.52], [7.394, 4.769, 19.522], [5.629, 1.936, 17.608], [0.305, 9.969, 19.657], [9.135, 6.146, 21.476], [9.132, 8.867, 21.289], [3.884, 6.469, 23.29], [5.649, 3.409, 19.131], [7.382, 10.281, 21.776], [5.634, 2.371, 22.861], [2.167, 10.112, 17.871], [2.149, 3.531, 19.167], [7.389, 2.254, 19.338], [3.818, 2.258, 19.356], [2.134, 2.372, 22.86], [2.665, 1.954, 16.996], [2.132, 6.148, 21.475], [2.539, 4.756, 13.804], [0.34, 7.469, 19.267], [7.397, 0.797, 17.894], [7.384, 1.222, 23.296], [9.135, 7.614, 22.87], [0.384, 8.909, 23.246], [5.636, 7.617, 22.871], [3.984, 10.008, 19.682], [7.379, 8.908, 23.247], [5.599, 7.218, 17.654], [5.668, 8.498, 15.577], [0.254, 6.334, 15.603], [3.759, 6.383, 15.771], [3.949, 8.166, 13.766], [3.614, 10.309, 15.185], [2.222, 1.134, 15.474], [2.119, 4.744, 17.591], [9.325, 0.667, 13.846], [0.105, 5.522, 13.368], [3.661, 6.296, 14.071], [0.55, 0.622, 16.003], [5.686, 3.057, 15.455], [1.535, 9.763, 13.831], [0.554, 0.982, 12.323], [10.017, 8.806, 15.383], [9.407, 2.71, 15.29], [7.622, 4.16, 14.359], [0.576, 2.262, 19.142]]}, "run_times": ["melt and quench of 2 cells with the learned potential PET-MAD, 64 runs (162 atoms): 2,042 to 5,028 s each on 4 vCPUs (AMD EPYC, Intel Xeon).", "r²SCAN relaxation, 128 runs (162 atoms): 118 to 1,230 s each on 16 vCPUs (AMD EPYC, Intel Xeon).", "HSE06 single point, 4 runs (162 atoms): 370 to 527 s each on 16 vCPUs (AMD EPYC)."]}